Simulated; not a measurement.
{"material": "amorphous SiO₂/largely crystalline HfO₂ with an oxide layer of 75% Th and 25% B", "family": "dipole layers between amorphous silica and largely crystalline hafnia", "design": {"dopant": "B", "codopant": "Th", "share": 75}, "added_cations_1e14_per_cm2": {"B": 1.81, "Th": 5.44}, "method": "Learned potentials made this structure. NEP89 quenched the two films, and PET-MAD relaxed them, and then, with every mass set to 25 u, melted the middle of the stack at 5000 K, held it at 3200 K for 4.5 ps, cooled it to 1400 K in 9 ps and then to 100 K, and relaxed it. r²SCAN at 500 eV (PAW, Γ point, dipole correction) then relaxed it for up to 12 steps, towards 0.12 eV/Å. Atoms tagged 0 stayed where the potentials put them, and those tagged 2 moved as one body. The undoped stacks' and crystalline oxides' values were calculated beforehand in the DFT code, with the same PAW files. A threshold shift is the vacuum step of a blank, which is the same stack with a layer of HfO₂, less this stack's.", "check_against_measurements": "This method missed its check: for six elements, differences between mean shifts were 0.32 V off, where 0.25 was allowed and predicting no change gives 0.44. That supports a large change's direction, and not its size. The other quantities are unchecked. No measured shift was compared for B. No measured shift was compared for Th.", "limits": "There is no silicon channel, gate metal or fixed charge, and the layer was put at the interface by hand. The potentials have no explicit long-range electrostatics. PET-MAD's energies favour large dipoles more than r²SCAN's do, so it probably exaggerates differences between layers. The slab's free faces can set its gap. The melt's height is fixed by an assumed volume for each oxide, which the added thickness mostly repeats.", "note": "This is one small glass. Its step scatters from glass to glass by 0.6 to 1.2 V, depending on the layer, so only the mean of many is a prediction. A state's shares are as the DFT code divides it among the atoms, and another division would give other shares.", "zero_of_the_shifts": "The blank only adds HfO₂ to HfO₂, which should shift nothing, yet its vacuum step lies 0.26 ± 0.05 V from that of the stack with no layer, for an unknown cause. So the zero of these shifts is unsure by about that much, and those from the blank were mostly more negative than the measured ones.", "threshold_shift_of_all_cells_V": {"mean": -0.376, "standard_error": 0.064, "cells": 128, "mean_from_the_stack_with_no_layer": -0.111}, "r2SCAN": {"vacuum_step_hafnia_less_silica_eV": -1.703, "slab_gap_eV": 4.284, "highest_filled_state_shares": {"Si": 0.03, "O": 0.96, "Hf": 0.0, "Th": 0.01, "B": 0.0}, "lowest_empty_state_shares": {"Si": 0.0, "O": 0.39, "Hf": 0.61, "Th": 0.0, "B": 0.0}, "threshold_shift_V": -0.272, "largest_force_left_eV_per_angstrom": 0.111, "dopants": {"B": {"effective_coordination_number": 2.98, "oxygen_bond_angstrom": 1.369, "share_of_its_oxygens_on_Si": 0.5, "share_of_its_oxygens_on_Hf": 0.5}, "Th": {"effective_coordination_number": 6.19, "oxygen_bond_angstrom": 2.356, "share_of_its_oxygens_on_Si": 0.48, "share_of_its_oxygens_on_Hf": 0.52}}, "Si_O_Si_bridges": 42, "oxygens_on_one_Si": 13, "O_O_bonds": 0}, "structure_from_the_learned_potentials": {"cell_angstrom": [10.5, 10.5, 30.0], "elements": "Si Si O O O Si O Si Si O O Si O O Si O O O O O O Si O O Si Si Si Si O O O Si O O O O Si O Si O O O O O Si O O O Si O O Si O Si O O Si O O O Si O Si O O O O O Si O Si O O O O Hf O Hf O Hf O O Hf O Hf Hf O O Hf O O O Hf O Hf O Hf O O O Hf O Hf O Hf Hf O Hf O O O O O O O O O O O O Hf O O O O Hf Hf O O Hf O O O Hf Hf Hf O Hf O O Hf O O O O O O O Th Th O O Th B O O O O Th O O Th B O Th O O", "tags": "01101100010001111011011010111101100111011111110010010011101000001100010021211111222212222112121221111122111221211121212122121212122221222111221111111111111111111111111", "positions_angstrom": [[5.265, 9.789, 6.51], [7.568, 5.754, 9.536], [9.986, 5.432, 14.01], [4.364, 3.748, 6.914], [8.63, 5.264, 10.653], [3.16, 6.667, 13.881], [2.082, 4.79, 7.565], [4.171, 7.804, 8.523], [0.012, 1.104, 7.237], [3.519, 9.628, 12.183], [4.382, 6.175, 8.242], [0.307, 8.926, 6.245], [2.952, 1.602, 7.72], [2.138, 6.088, 16.521], [10.223, 8.58, 11.442], [8.552, 1.069, 12.907], [7.898, 7.062, 12.831], [5.263, 8.869, 7.887], [9.555, 3.008, 11.458], [1.037, 9.477, 11.166], [6.665, 4.502, 9.035], [4.141, 8.236, 11.67], [1.764, 2.923, 9.461], [0.81, 10.486, 6.348], [1.688, 7.551, 16.018], [8.231, 9.89, 6.482], [0.539, 5.868, 12.853], [6.559, 6.765, 12.028], [1.901, 5.605, 13.753], [0.093, 7.686, 15.697], [0.596, 0.721, 8.735], [5.511, 3.824, 12.344], [2.183, 2.873, 14.375], [3.448, 6.298, 5.874], [4.139, 8.991, 5.584], [9.177, 9.421, 12.333], [2.259, 10.439, 11.59], [6.619, 3.006, 11.344], [2.056, 1.378, 9.053], [3.316, 7.013, 12.319], [9.484, 8.161, 10.065], [9.996, 7.523, 19.452], [6.639, 6.759, 10.398], [5.988, 5.364, 12.607], [9.954, 4.355, 10.629], [1.842, 1.067, 12.641], [1.498, 8.148, 5.454], [10.365, 4.466, 9.041], [9.045, 2.612, 12.965], [6.758, 9.815, 5.823], [2.825, 8.132, 7.665], [5.786, 3.451, 9.973], [8.307, 6.558, 8.334], [2.994, 7.885, 6.057], [4.016, 8.11, 10.076], [2.809, 0.598, 10.216], [1.151, 1.462, 14.067], [8.932, 0.849, 6.874], [0.249, 7.376, 12.395], [9.318, 9.075, 5.556], [3.603, 5.219, 7.135], [0.397, 2.699, 7.126], [4.455, 2.186, 7.521], [5.073, 0.924, 6.684], [4.556, 4.0, 10.942], [0.643, 4.991, 11.52], [5.297, 2.321, 8.92], [10.45, 8.149, 7.663], [1.056, 3.74, 8.235], [5.615, 8.071, 12.281], [9.045, 8.014, 8.493], [8.076, 9.159, 7.915], [2.088, 5.823, 24.486], [5.492, 7.267, 20.72], [9.084, 5.822, 24.483], [7.089, 10.102, 16.713], [5.99, 8.346, 17.19], [3.8, 6.114, 20.392], [3.907, 9.987, 18.985], [7.437, 0.798, 20.441], [9.077, 3.013, 24.542], [2.083, 0.572, 24.492], [0.335, 1.864, 24.12], [0.339, 0.61, 22.537], [9.332, 3.495, 18.902], [9.09, 9.702, 23.023], [9.089, 0.574, 24.494], [0.334, 3.337, 22.734], [3.836, 7.112, 24.118], [3.825, 4.813, 18.85], [5.026, 3.11, 13.715], [5.585, 8.262, 24.546], [7.11, 6.064, 20.428], [5.581, 0.572, 24.479], [2.231, 8.864, 19.134], [7.344, 0.605, 22.536], [2.087, 4.45, 23.015], [6.489, 5.424, 18.651], [2.122, 4.709, 20.853], [3.962, 7.455, 18.741], [5.544, 3.489, 19.064], [5.627, 9.978, 20.931], [9.081, 4.448, 23.017], [7.322, 5.859, 22.536], [0.415, 6.019, 20.392], [3.934, 0.915, 20.434], [9.042, 2.078, 20.398], [5.579, 4.452, 23.019], [2.088, 3.014, 24.543], [8.99, 4.958, 20.569], [2.086, 8.264, 24.544], [9.382, 3.891, 16.839], [2.083, 9.955, 20.891], [5.741, 2.017, 20.526], [7.34, 8.583, 22.734], [7.399, 2.898, 18.436], [5.581, 5.82, 24.497], [9.1, 10.086, 20.886], [3.824, 0.603, 22.531], [0.528, 4.809, 18.816], [5.586, 9.694, 23.015], [5.578, 3.012, 24.543], [2.045, 7.243, 20.384], [3.837, 8.579, 22.726], [6.819, 10.417, 18.725], [3.831, 1.863, 24.112], [2.177, 3.378, 19.084], [3.833, 3.327, 22.718], [5.552, 4.667, 20.876], [7.335, 7.112, 24.12], [0.339, 8.583, 22.724], [0.34, 5.86, 22.531], [7.328, 3.332, 22.724], [0.317, 0.814, 20.366], [0.339, 7.116, 24.114], [2.087, 9.7, 23.017], [3.84, 5.856, 22.535], [5.607, 8.734, 19.228], [0.405, 2.266, 18.763], [0.67, 10.165, 18.749], [7.331, 1.866, 24.114], [9.091, 8.262, 24.546], [7.055, 5.585, 15.886], [7.653, 7.852, 19.565], [2.127, 1.96, 20.582], [3.923, 2.229, 18.807], [8.622, 1.01, 16.587], [5.253, 3.69, 16.823], [7.4, 3.12, 15.939], [10.396, 10.075, 16.464], [1.904, 8.707, 17.115], [10.375, 2.578, 13.992], [0.885, 4.29, 15.698], [8.876, 8.145, 18.946], [1.716, 0.789, 15.492], [7.984, 3.452, 13.818], [8.191, 9.169, 15.311], [2.548, 7.948, 14.691], [5.002, 6.108, 16.873], [4.37, 6.098, 14.74], [5.884, 1.035, 15.962], [3.907, 2.192, 15.599], [9.377, 0.014, 13.111], [2.349, 3.293, 16.994], [8.446, 7.017, 14.893], [8.868, 8.893, 17.822], [10.434, 0.084, 14.009]]}, "structure_after_r2SCAN": {"cell_angstrom": [10.5, 10.5, 30.0], "elements": "Si Si O O O Si O Si Si O O Si O O Si O O O O O O Si O O Si Si Si Si O O O Si O O O O Si O Si O O O O O Si O O O Si O O Si O Si O O Si O O O Si O Si O O O O O Si O Si O O O O Hf O Hf O Hf O O Hf O Hf Hf O O Hf O O O Hf O Hf O Hf O O O Hf O Hf O Hf Hf O Hf O O O O O O O O O O O O Hf O O O O Hf Hf O O Hf O O O Hf Hf Hf O Hf O O Hf O O O O O O O Th Th O O Th B O O O O Th O O Th B O Th O O", "tags": "01101100010001111011011010111101100111011111110010010011101000001100010021211111222212222112121221111122111221211121212122121212122221222111221111111111111111111111111", "positions_angstrom": [[5.265, 9.789, 6.51], [7.532, 5.778, 9.52], [9.884, 5.583, 13.964], [4.364, 3.748, 6.914], [8.59, 5.307, 10.646], [3.082, 6.751, 13.78], [2.082, 4.79, 7.565], [4.171, 7.804, 8.523], [0.012, 1.104, 7.237], [3.479, 9.676, 12.199], [4.382, 6.175, 8.242], [0.307, 8.926, 6.245], [2.952, 1.602, 7.72], [2.021, 6.304, 16.42], [10.19, 8.7, 11.4], [8.445, 1.173, 12.892], [7.885, 7.188, 12.724], [5.263, 8.869, 7.887], [9.52, 3.022, 11.368], [1.01, 9.587, 11.138], [6.665, 4.502, 9.035], [4.098, 8.301, 11.636], [1.765, 2.924, 9.456], [0.81, 10.486, 6.348], [1.634, 7.765, 15.878], [8.231, 9.89, 6.482], [0.433, 5.994, 12.795], [6.535, 6.849, 11.961], [1.788, 5.745, 13.694], [0.051, 7.943, 15.546], [0.596, 0.721, 8.735], [5.517, 3.903, 12.302], [2.112, 3.069, 14.26], [3.448, 6.298, 5.874], [4.139, 8.991, 5.584], [9.125, 9.564, 12.237], [2.253, 10.513, 11.573], [6.606, 3.036, 11.33], [2.056, 1.378, 9.053], [3.258, 7.059, 12.219], [9.472, 8.2, 10.05], [9.912, 7.757, 19.246], [6.594, 6.817, 10.33], [5.983, 5.445, 12.541], [9.91, 4.398, 10.598], [1.867, 1.208, 12.568], [1.498, 8.148, 5.454], [10.365, 4.466, 9.041], [8.957, 2.706, 12.87], [6.758, 9.815, 5.823], [2.825, 8.132, 7.665], [5.774, 3.462, 9.96], [8.307, 6.558, 8.334], [2.994, 7.885, 6.057], [3.979, 8.192, 10.047], [2.847, 0.618, 10.197], [1.109, 1.654, 13.943], [8.932, 0.849, 6.874], [0.204, 7.509, 12.368], [9.318, 9.075, 5.556], [3.603, 5.219, 7.135], [0.397, 2.699, 7.126], [4.455, 2.186, 7.521], [5.073, 0.924, 6.684], [4.55, 4.045, 10.91], [0.564, 5.071, 11.504], [5.297, 2.321, 8.92], [10.45, 8.149, 7.663], [1.056, 3.74, 8.235], [5.569, 8.131, 12.248], [9.045, 8.014, 8.493], [8.076, 9.159, 7.915], [2.016, 6.109, 24.296], [5.43, 7.529, 20.543], [9.011, 6.109, 24.293], [7.037, 10.311, 16.522], [5.929, 8.567, 17.01], [3.732, 6.377, 20.208], [3.846, 10.248, 18.79], [7.37, 1.08, 20.24], [9.004, 3.3, 24.352], [2.01, 0.858, 24.302], [0.262, 2.15, 23.93], [0.266, 0.897, 22.347], [9.258, 3.745, 18.757], [9.018, 9.988, 22.833], [9.016, 0.86, 24.304], [0.262, 3.623, 22.544], [3.763, 7.399, 23.929], [3.767, 5.06, 18.687], [5.03, 3.215, 13.681], [5.513, 8.549, 24.356], [7.045, 6.328, 20.247], [5.509, 0.858, 24.289], [2.182, 9.114, 18.953], [7.271, 0.892, 22.346], [2.014, 4.736, 22.825], [6.45, 5.655, 18.487], [2.053, 4.979, 20.677], [3.904, 7.709, 18.575], [5.479, 3.724, 18.915], [5.557, 10.243, 20.742], [9.009, 4.734, 22.827], [7.249, 6.145, 22.346], [0.341, 6.28, 20.201], [3.863, 1.16, 20.253], [8.995, 2.34, 20.254], [5.506, 4.739, 22.829], [2.016, 3.301, 24.353], [8.925, 5.219, 20.411], [2.013, 8.551, 24.354], [9.279, 4.133, 16.708], [2.035, 10.216, 20.705], [5.665, 2.274, 20.383], [7.268, 8.869, 22.544], [7.331, 3.1, 18.33], [5.508, 6.107, 24.307], [9.022, 10.346, 20.693], [3.751, 0.89, 22.341], [0.46, 5.048, 18.647], [5.514, 9.98, 22.825], [5.506, 3.299, 24.353], [1.965, 7.498, 20.186], [3.764, 8.865, 22.536], [6.764, 10.663, 18.541], [3.758, 2.15, 23.922], [2.111, 3.633, 18.931], [3.76, 3.613, 22.528], [5.485, 4.939, 20.7], [7.262, 7.398, 23.93], [0.266, 8.869, 22.534], [0.268, 6.146, 22.342], [7.256, 3.619, 22.534], [0.25, 1.066, 20.174], [0.266, 7.403, 23.924], [2.015, 9.987, 22.827], [3.768, 6.142, 22.345], [5.544, 8.991, 19.046], [0.332, 2.513, 18.583], [0.598, 10.391, 18.582], [7.259, 2.152, 23.925], [9.018, 8.549, 24.356], [6.967, 5.791, 15.726], [7.578, 8.113, 19.395], [2.051, 2.221, 20.416], [3.857, 2.471, 18.657], [8.551, 1.244, 16.434], [5.21, 3.884, 16.704], [7.323, 3.312, 15.796], [10.336, 10.316, 16.331], [1.883, 8.951, 16.938], [10.298, 2.722, 13.884], [0.795, 4.467, 15.601], [8.792, 8.384, 18.755], [1.636, 1.008, 15.394], [7.913, 3.61, 13.662], [8.152, 9.418, 15.105], [2.551, 8.088, 14.565], [4.975, 6.314, 16.721], [4.264, 6.118, 14.621], [5.829, 1.245, 15.831], [3.83, 2.365, 15.522], [9.314, 0.14, 13.036], [2.31, 3.524, 16.866], [8.403, 7.241, 14.801], [8.775, 9.101, 17.612], [10.421, 0.243, 13.869]]}, "run_times": ["melt and quench of 2 cells with the learned potential PET-MAD, 64 runs (167 atoms): 2,367 to 5,486 s each on 4 vCPUs (AMD EPYC, Intel Xeon).", "r²SCAN relaxation, 128 runs (167 atoms): 151 to 1,305 s each on 16 vCPUs (AMD EPYC, Intel Xeon).", "HSE06 single point, 4 runs (167 atoms): 779 to 1,494 s each on 16 vCPUs (AMD EPYC, Intel Xeon)."]}